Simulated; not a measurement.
{"formula": "C14H14N8NiO2", "space_group": "P2_1/c", "property": "electric field gradients and quadrupole couplings", "method": {"name": "r²SCAN+rVV10", "program": "our DFT code", "known_error": "In our tests on 74 crystals, none a known magnet or with a U, 83 quadrupole couplings lay typically 10% from the measured ones, but small ones can be far off, and in four salts with nearly degenerate d orbitals Fe's Mössbauer splittings were mostly 1.6 to 3 times too large."}, "notes": ["The gradients are for atoms at rest. Vzz is the tensor's principal value of largest size. A coupling is the size of eQVzz/h, for the isotope's tabulated quadrupole moment Q (Stone, IAEA, INDC(NDS)-0833, 2021). A site's number counts its element's sites in the structure's order.", "The gradient at Ni is less sure than the known error says. In our repeats of gradients over 0.3 × 10²¹ V/m² that passed our other checks, our DFT code's and VASP's sizes differed by over a quarter at 17 of 48 sites of Ni and 12 of 44 of Ir, against 4% of all others.", "The gradients are those of the magnetic state, whose order, uneven filling of the orbitals or slight distortion can give a site a gradient or an asymmetry that the structure's symmetry forbids. Where it makes a site's atoms differ, the largest is given. An NQR line leaves out the hyperfine field of that order, which would split it.", "Our tests had no ²H, and no ¹⁴N in a molecule. Where water or a CH₃, NH₃ or NH₄ group turns, a measured coupling is an average, and can be far smaller.", "The remaining notes are on the crystal's structure and ground state.", "r²SCAN makes azides too stable beside N₂. So an azide can seem stable though the real one would release energy by giving off N₂.", "Without a U, the gap in r²SCAN+rVV10 of a compound with moments on an open d shell can be several times too narrow.", "r²SCAN+rVV10 can choose the wrong magnetic order, or give one to a crystal that really has none."], "caution": "Some of these results are doubtful; see the notes after them.", "values": {"sites": {"Ni": {"Vzz_1e21_V_per_m2": -2.57, "asymmetry": 0.12, "isotope": "61Ni", "quadrupole_coupling_size_MHz": 10.1, "highest_NQR_line_MHz": 5.05}, "C1": {"Vzz_1e21_V_per_m2": 3.04, "asymmetry": 0.76}, "C2": {"Vzz_1e21_V_per_m2": 3.25, "asymmetry": 0.03}, "C3": {"Vzz_1e21_V_per_m2": 2.94, "asymmetry": 0.87}, "C4": {"Vzz_1e21_V_per_m2": 3.2, "asymmetry": 0.3}, "C5": {"Vzz_1e21_V_per_m2": 3.43, "asymmetry": 0.14}, "C6": {"Vzz_1e21_V_per_m2": -0.88, "asymmetry": 0.67}, "C7": {"Vzz_1e21_V_per_m2": 5.17, "asymmetry": 0.17}, "O": {"Vzz_1e21_V_per_m2": -18.4, "asymmetry": 0.33, "isotope": "17O", "quadrupole_coupling_size_MHz": 11.4, "highest_NQR_line_MHz": 3.35}, "N1": {"Vzz_1e21_V_per_m2": 4.23, "asymmetry": 0.57, "Vzz_axis": "towards a neighbouring N", "isotope": "14N", "quadrupole_coupling_size_MHz": 2.09, "highest_NQR_line_MHz": 1.87}, "N2": {"Vzz_1e21_V_per_m2": -0.89, "asymmetry": 0.11, "Vzz_axis": "at 27° to its shortest bond (to N)", "isotope": "14N", "quadrupole_coupling_size_MHz": 0.441, "highest_NQR_line_MHz": 0.343}, "N3": {"Vzz_1e21_V_per_m2": 4.44, "asymmetry": 0.23, "Vzz_axis": "towards a neighbouring N", "isotope": "14N", "quadrupole_coupling_size_MHz": 2.19, "highest_NQR_line_MHz": 1.77}, "N4": {"Vzz_1e21_V_per_m2": -7.06, "asymmetry": 0.28, "Vzz_axis": "at 58° to its shortest bond (to C)", "isotope": "14N", "quadrupole_coupling_size_MHz": 3.49, "highest_NQR_line_MHz": 2.87}, "H1": {"Vzz_1e21_V_per_m2": 2.83, "asymmetry": 0.06, "isotope": "2H", "quadrupole_coupling_size_MHz": 0.196, "highest_NQR_line_MHz": 0.15}, "H2": {"Vzz_1e21_V_per_m2": 2.9, "asymmetry": 0.06, "isotope": "2H", "quadrupole_coupling_size_MHz": 0.2, "highest_NQR_line_MHz": 0.153}, "H3": {"Vzz_1e21_V_per_m2": 2.86, "asymmetry": 0.07, "isotope": "2H", "quadrupole_coupling_size_MHz": 0.197, "highest_NQR_line_MHz": 0.151}, "H4": {"Vzz_1e21_V_per_m2": 2.76, "asymmetry": 0.02, "isotope": "2H", "quadrupole_coupling_size_MHz": 0.191, "highest_NQR_line_MHz": 0.144}, "H5": {"Vzz_1e21_V_per_m2": 2.81, "asymmetry": 0.04, "isotope": "2H", "quadrupole_coupling_size_MHz": 0.194, "highest_NQR_line_MHz": 0.147}, "H6": {"Vzz_1e21_V_per_m2": 2.77, "asymmetry": 0.04, "isotope": "2H", "quadrupole_coupling_size_MHz": 0.191, "highest_NQR_line_MHz": 0.145}, "H7": {"Vzz_1e21_V_per_m2": 2.72, "asymmetry": 0.03, "isotope": "2H", "quadrupole_coupling_size_MHz": 0.188, "highest_NQR_line_MHz": 0.142}}}, "structure": {"cell": {"a": 11.571, "b": 8.268, "c": 7.712, "beta": 93.9}, "sites": [["Ni", "2a", 0, 0, 0], ["C", "4e", 0.1226, 0.181, 0.5219], ["C", "4e", 0.203, 0.0642, 0.4844], ["C", "4e", 0.2409, 0.115, 0.9366], ["C", "4e", 0.3059, 0.1113, 0.4163], ["C", "4e", 0.326, 0.2234, 0.8957], ["C", "4e", 0.3715, 0.685, 0.904], ["C", "4e", 0.3921, 0.5108, 0.8628], ["O", "4e", 0.4752, 0.0322, 0.2851], ["N", "4e", 0.0507, 0.5985, 0.2729], ["N", "4e", 0.079, 0.7213, 0.2133], ["N", "4e", 0.1099, 0.6606, 0.6444], ["N", "4e", 0.1391, 0.1614, 0.9947], ["H", "4e", 0.0417, 0.1461, 0.5736], ["H", "4e", 0.1832, 0.5618, 1.0047], ["H", "4e", 0.2522, -0.014, 0.9211], ["H", "4e", 0.291, 0.7235, 0.833], ["H", "4e", 0.3599, 0.7011, 0.0423], ["H", "4e", 0.4055, 0.1796, 0.8457], ["H", "4e", 0.4431, 0.7412, 0.3651]], "relaxed_in": "r²SCAN+rVV10", "starting_structure": "a measured one from the Crystallography Open Database"}, "ground_state": {"method": "r²SCAN+rVV10", "program": "our DFT code", "energy_above_hull_meV_per_atom": 283, "magnetic_order": "ferromagnetic", "kind_of_order_is_decided_in_this_method": false}, "notes_on_the_results": {"notes": ["By Löwdin's projections, N1's p orbital along the axis of Vzz holds 1.20 electrons, and the two across it 1.34 each on average; N3's p orbital along the axis of Vzz holds 1.19 electrons, and the two across it 1.35 each on average; N4's p orbital along the axis of Vzz holds 1.55 electrons, and the two across it 1.18 each on average. These counts move charge from anions to cations, so they compare only between sites with like neighbours, and to about 0.03 electron. In our tests such counts followed large changes of a gradient, but not always those of about 10%.", "Where the asymmetry is near 1, Vzz's sign and axis say little.", "The remaining notes are on the crystal's structure and ground state.", "Its volume ends 7% smaller than in the measured structure from which it began. The calculation leaves out thermal and zero-point expansion.", "The magnetic order is undecided, since the lowest states are too close to rank with confidence."]}, "run_times": {"this_property": ["Our DFT code, r²SCAN+rVV10 single point with electric field gradients (78 atoms, 60 k-points, spin-polarised): 1.9 min on 16 vCPUs (AMD EPYC).", "Our DFT code, r²SCAN+rVV10 single point (78 atoms, 60 k-points, spin-polarised): 2.5 min on 16 vCPUs (AMD EPYC).", "Together these used 70 vCPU-minutes."]}}